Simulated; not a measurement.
{"formula": "La2VAgN", "space_group": "P4/mmm", "property": "magnetocrystalline anisotropy and orbital moments", "method": {"name": "r²SCAN with spin–orbit coupling, in the projected form, by second variation, summed by tetrahedra", "program": "dft", "known_error": "On 20 ferromagnetic metals in our tests, given their measured structures and orders, it had the measured easy direction for 16 and the anisotropy constant within a factor of two for 10, but another order can reverse its sign. r²SCAN has no unique form for spins that can tilt. On 60 random magnets with small cells, in the DFT code but with smearing, older PAW data and coarser k-meshes, the spin–orbit part in its multicollinear form, which we trust less, differed from the projected form's by a median of 21%, and had the other sign for 6. In the projected form, second variation came within 10% of self-consistent runs for 56 of the 58 of those that had both."}, "notes": ["The anisotropy field is 2K/M, the magnetic hardness is √(K/μ₀M²), and the bound on the energy product is for a coercivity as large as that field.", "The anisotropy is for 0 K, and includes the dipolar energy. We haven't tested the orbital moments against measurements.", "The remaining notes are on the crystal's structure and ground state.", "r²SCAN can give a metal moments that are too large, or that the real one lacks, and can choose the wrong order."], "values": {"anisotropy_constant_MJ_per_m3": 0.4, "anisotropy_energy_meV_per_magnetic_atom": 0.28, "easy_axis": "c", "direction_is_clear_of_the_k_point_error": true, "anisotropy_field_T": 4.2, "magnetic_hardness_parameter": 2.94, "bound_on_the_energy_product_kJ_per_m3": 12, "spin_magnetisation_T": 0.24, "orbital_moments_μB": {"spins along c": {"La": 0.001, "V": -0.05, "Ag": -0.008}, "spins along a": {"La": -0.007, "V": -0.034, "Ag": -0.004}}}, "structure": {"cell": {"a": 5.336, "c": 3.883}, "sites": [["La", "2e", 0, 0.5, 0.5], ["V", "1a", 0, 0, 0], ["Ag", "1c", 0.5, 0.5, 0], ["N", "1b", 0, 0, 0.5]], "relaxed_in": "r²SCAN", "starting_structure": "a calculated one from the Alexandria database"}, "ground_state": {"method": "r²SCAN", "program": "dft", "energy_above_hull_meV_per_atom": 35, "magnetic_order": "ferromagnetic"}, "notes_on_the_results": {"notes": ["Spin–orbit coupling is added to the collinear state by second variation. In r²SCAN the spin moments within atomic spheres are La 0.03, V 1.49, Ag −0.04, N −0.15 μB.", "The easy axis is c. Spins at right angles to it, along a, cost 0.276 meV per magnetic atom more, so K = 0.400 MJ/m³, to within about 0.005 from the k-points and how they are summed.", "In meV per magnetic atom, the energy along a less that along c is made of +0.268 from spin–orbit coupling in second variation with smearing, +0.003 from removing the smearing and +0.005 from the dipolar fields between the atoms (without a sample's shape). Half the change in each element's spin–orbit energy is La +0.268, V +0.030, Ag −0.042, N +0.002. That splits what two elements cause together equally between them, and would add up to the first part if second order were exact.", "Orbital moments are means over a site's atoms, projected on orthogonalised (Löwdin) atomic orbitals, in second variation, and positive where parallel to the atom's spin.", "The dipolar part is summed over the spin density of the run without spin–orbit coupling. It leaves out each atom's field on itself, taking an atom to be all the points that lie nearest to it. With touching spheres as the atoms, it would be −0.016 meV per magnetic atom, in place of +0.005.", "In its projected form, r²SCAN sees the spin density only along the direction that is being tested, so a tilt of the spins away from that direction has no exchange field.", "The finest k-mesh has 3,456 points. The directions' energies are summed on it by tetrahedra, which have no smearing but converge more slowly with the k-mesh. The density, the spin and orbital moments and the elements' shares have a Gaussian smearing of 0.1 eV. The PAW data and the cutoff, of 561 eV, are the defaults of the DFT code."]}, "run_times": {"this_property": ["r²SCAN single point (5 atoms, 432 k-points, spin-polarised): 21 s on 4 vCPUs (Intel Xeon).", "NumPy and SciPy, dipolar sum over the spin density: 4 s on 4 vCPUs (Intel Xeon).", "r²SCAN single point with force-theorem magnetic anisotropy, continued from the converged state (5 atoms, 432 k-points, 3,456-point k-mesh for the non-self-consistent bands, spin-polarised): 2.1 min on 4 vCPUs (Intel Xeon).", "Together these used 10 vCPU-minutes."]}}